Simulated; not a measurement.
{"formula": "KC3O4N3", "space_group": "C2/m", "property": "point defect", "of": {"defect": "F on O's site", "site": ["O", "8j", 0.1917, 0.2518, 0.6901]}, "method": {"name": "HSE06 supercell at one k-point, with the atoms held where r²SCAN left them after a search in PBEsol, and corrected for its size", "program": "VASP 6.6.1, with our DFT code for the band gap and the permittivities, and pydefect 0.10.1 for the correction"}, "notes": ["Charges from +1 to −1 were calculated, in a supercell of 66 atoms whose images lie 9.7 Å apart. There, at one mean-value k-point, away from Γ, VASP relaxed eleven defect structures with PBEsol, and then, with r²SCAN, the best at each charge that the defect held. A relaxation stops, often at its first step in the second functional, once it is predicted to gain under 4 meV more in the first or 8 meV in the second, and that gain is counted. One that runs out of steps may have up to 50 meV left. The size correction (after Kumagai and Oba) uses a static permittivity of 4.1 to 9.9 by axis. Of two sites it is on the one that is lowest at a charge of +1, by 0.13 eV in PBEsol. Its other charges were started only there, and on another site its levels may differ.", "Only the nearest neighbours are listed, so longer bonds may be left out.", "The remaining notes are on the crystal's structure and ground state.", "The gap in r²SCAN is typically 20 to 30% too narrow, by our tests."], "caution": "Some of these results are doubtful; see the notes after them.", "values": {"host_band_gap_eV": 1.61, "stable_charges": [1, 0, -1], "transition_levels": [{"charges": "+1/0", "above_valence_band_eV": 0.51, "below_conduction_band_eV": 1.09}, {"charges": "0/-1", "above_valence_band_eV": 1.48, "below_conduction_band_eV": 0.12}]}, "structure": {"cell": {"a": 11.751, "b": 9.658, "c": 5.267, "beta": 112.05}, "sites": [["K", "4i", 0.1654, 0, 0.3703], ["C", "4g", 0, 0.4262, 0], ["C", "8j", 0.081, 0.3893, 0.8661], ["O", "8j", 0.0534, 0.1553, 0.8117], ["O", "8j", 0.1917, 0.2518, 0.6901], ["N", "4i", 0.3708, 0, 0.2082], ["N", "8j", 0.1105, 0.2586, 0.7871]], "relaxed_in": "r²SCAN", "starting_structure": "a measured one from the Crystallography Open Database"}, "ground_state": {"method": "r²SCAN", "program": "our DFT code", "energy_above_hull_meV_per_atom": 700, "magnetic_order": "none"}, "notes_on_the_results": {"notes": ["VASP then ran HSE06 on three of the defect's structures and on the perfect cell, with the atoms held. Those are the states that were stable in r²SCAN or might become so, and the hybrid hasn't tested any other charge. The valence-band top is the perfect cell's highest level, moved by r²SCAN's step from its k-point to the true top, and the gap of 1.6 eV is HSE06's by our DFT code.", "As the Fermi level rises through the gap, the defect's charge goes from +1 to 0, then −1. (+1/0) lies 0.51 eV above the valence-band top and 1.09 eV below the conduction-band bottom. (0/−1) lies 1.48 eV above the valence-band top and 0.12 eV below the conduction-band bottom.", "Counting from the valence-band top, the study from r²SCAN's energies, in the same gap, has (+1/0) at 0.40 eV; (0/−1) at 1.23 eV. Not all of that study's levels are settled.", "At a charge of +1, it has 1 N at 1.49 Å, where O had 1 N at 1.24 Å. At a charge of 0, with one unpaired electron and 58% of the atoms' spin on two N and one O, it has 1 N at 1.51 Å, where O had 1 N at 1.24 Å. At a charge of −1, it has 2 N at 2.22 to 2.42 Å, 1 C at 2.58 Å, 2 K at 2.59 to 2.62 Å and 1 O at 2.71 Å, where O had 1 N at 1.24 Å and 1 O at 2.82 Å, and lies 0.8 Å off the site.", "At a charge of +1, HSE06 leaves a force of 1.0 eV/Å, net of any in the perfect cell, on an atom, so that state might gain up to some tenths of an eV by relaxing."], "on_the_method": {"known_error": "Twenty donors' levels were 0.13 eV from measured ones on average, but the eight deeper than 0.1 eV were 0.3 off and the worst 1.2."}}, "run_times": {"this_property": ["Our DFT code, r²SCAN single point (22 atoms, 36 k-points): 13 s on 4 vCPUs (Intel Xeon).", "Our DFT code, HSE06 single point with band energies (22 atoms, 75 k-points, bands at 4 k-points): 3.3 min on 16 vCPUs (AMD EPYC).", "Our DFT code, r²SCAN single point with band energies (22 atoms, 75 k-points, bands at 4 k-points): 16 s on 4 vCPUs (Intel Xeon).", "Our DFT code, r²SCAN DFPT Γ-point phonons, permittivity and Born charges with their ground state (22 atoms, 90 k-points, further k-points of its own for the field's response): 1.7 min on 16 vCPUs (AMD EPYC).", "pydefect, finite-size charge corrections, 12 runs: 2 to 3 s each on 4 vCPUs, summing to 28 s.", "Its runs, timed or not, include those on the perfect crystal, and the semilocal search for the defect's structures."]}}